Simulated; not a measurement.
{"formula": "MnNi5Rh4", "space_group": "C2/m", "property": "relaxed structure and formation energy", "method": {"name": "r²SCAN", "program": "dft", "known_error": "On magnetic metals in our tests, it missed measured formation enthalpies by 0.08 eV per atom and volumes by 2% on average. Its competing phases and elements may have used any of our builds. Put on one zero, their energies agreed within 0.13 meV per atom in nine of ten, but about one magnetic run in fifty ended in another state."}, "notes": ["A learned potential took the relaxation's first steps, and DFT finished it. No distortion of lower symmetry was looked for, except any that an order of spins or orbitals brings, so the crystal may be unstable against one.", "The hull is built from a list of measured and predicted phases of these elements, in the same method. Most of those were relaxed by a learned potential and then loosely by DFT, which in a few left the potential's cell as it was.", "In our tests the cohesive energies of 22 transition metals missed by 0.4 eV per atom on average, and a compound carries its elements' errors in proportion.", "The states at the Fermi level are averaged over about 0.1 eV.", "A label such as Ni1 counts that element's sites, in the structure's order.", "The formation energy is relative to antiferromagnetic δ-Mn (lower in r²SCAN than its usual form), ferromagnetic fcc Ni and fcc Rh.", "Our list of phases has no other structure of this formula, so none was compared.", "The calculation leaves out spin–orbit coupling, which is strong on Rh, and can change or remove the moments, and with them the order and any gap.", "r²SCAN can give a metal moments that are too large, or that the real one lacks, and can choose the wrong order."], "structure": {"cell": {"a": 13.252, "b": 3.668, "c": 5.192, "beta": 101.78}, "sites": [["Mn", "2a", 0, 0, 0], ["Ni", "2c", 0, 0, 0.5], ["Ni", "4i", 0.1992, 0, 0.5998], ["Ni", "4i", 0.4002, 0, 0.2047], ["Rh", "4i", 0.2015, 0, 0.1037], ["Rh", "4i", 0.4005, 0, 0.6863]], "relaxed_in": "r²SCAN", "before_relaxation": {"source": "a calculated one from the Alexandria database", "space_group": "C2/m", "cell": {"a": 13.316, "b": 3.718, "c": 5.186, "beta": 102.89}, "sites": [["Mn", "2a", 0, 0, 0], ["Ni", "2c", 0, 0, 0.5], ["Ni", "4i", 0.1997, 0, 0.6012], ["Ni", "4i", 0.4011, 0, 0.205], ["Rh", "4i", 0.1995, 0, 0.101], ["Rh", "4i", 0.4025, 0, 0.6947]]}}, "values": {"formation_energy_eV_per_atom": -0.036, "energy_above_hull_meV_per_atom": 58, "cohesive_energy_eV_per_atom": 4.86, "band_gap_eV": 0.0, "states_at_fermi_level_per_eV_per_atom": 1.09, "unenhanced_sommerfeld_coefficient_mJ_per_K2_per_mol_of_atoms": 2.57, "density_g_per_cm3": 10.21, "volume_Å3_per_atom": 12.36, "magnetic_order": "ferromagnetic", "kind_of_order_is_decided_in_this_method": true, "net_moment_μB_per_formula_unit": 10.73, "dimensions_of_bonding": 3, "is_polar": false, "nearest_neighbours_Å": {"Ni–Rh": 2.5, "Mn–Ni": 2.6}, "neighbours": {"Mn": "6 Ni (2 at 2.60 and 4 at 2.61 Å) and 6 Rh (2 at 2.61 and 4 at 2.62 Å) [cuboctahedron]", "Ni1": "4 Rh at 2.56 Å, 6 Ni at 2.58 Å and 2 Mn at 2.60 Å [cuboctahedron]", "Ni2": "7 Rh (2 at 2.55, 3 at 2.58 and 2 at 2.61 Å) and 5 Ni (3 at 2.58 and 2 at 2.61 Å) [cuboctahedron]", "Ni3": "6 Rh at 2.50 to 2.69 Å, 4 Ni at 2.58 Å and 2 Mn at 2.61 Å [cuboctahedron]", "Rh1": "7 Ni (4 at 2.58, 1 at 2.61 and 2 at 2.62 Å), 4 Rh (2 at 2.60 and 2 at 2.64 Å) and 1 Mn at 2.61 Å [cuboctahedron]", "Rh2": "8 Ni at 2.50 to 2.69 Å, 2 Mn at 2.62 Å and 2 Rh at 2.64 Å [cuboctahedron]"}, "shortest_distances_of_other_pairs_Å": {"Mn–Mn": 3.67}, "lowest_mixture_of_other_formulas": [{"formula": "MnRh7", "space_group": "Fm-3m", "share_of_atoms": 0.457, "formation_energy_eV_per_atom": -0.129, "structure_is_by_analogy": true}, {"formula": "Ni", "share_of_atoms": 0.371}, {"formula": "MnNi3", "space_group": "Pm-3m", "share_of_atoms": 0.171, "formation_energy_eV_per_atom": -0.203, "structure_is_from": "the Materials Project"}], "energy_above_that_mixture_meV_per_atom": 58}, "run_times": {"relaxation_and_ground_state": ["The learned potential PET-OMat, first guess at the structure, which DFT may not use (10 atoms): 7 s on 4 vCPUs (AMD EPYC).", "r²SCAN single point, 2 runs (spin-polarised): 27 s (10 atoms, 80 k-points) and 54 s (20 atoms, 40 k-points) on 4 vCPUs (Intel Xeon).", "r²SCAN single point, 18 runs (spin-polarised): from 8 s (10 atoms, 432 k-points, light settings) to 8.8 min (40 atoms, 140 k-points, light settings) on 16 vCPUs, summing to 23 min.", "r²SCAN relaxation, 5 runs (spin-polarised): from 29 s (20 atoms, 168 k-points, 6 steps) to 2.1 min (40 atoms, 70 k-points, 5 steps) on 16 vCPUs, summing to 5.2 min.", "r²SCAN relaxation (20 atoms, 175 k-points, spin-polarised, 7 steps): 12 min on 16 vCPUs (Intel Xeon).", "r²SCAN single point with band energies, 2 runs (10 atoms, 756 k-points, bands at 244 k-points, spin-polarised): 33 to 45 s each on 16 vCPUs.", "Together these used 11 vCPU-hours."]}}